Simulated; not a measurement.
{"formula": "Ba2CaO3", "space_group": "P-3m1", "property": "Seebeck coefficient against doping and temperature", "of": {"carriers": "electrons"}, "method": {"name": "Boltzmann equation at a constant relaxation time, on HSE06's bands with spin–orbit coupling, as our own script fitted them to its levels and r²SCAN's", "program": "The DFT code and BoltzTraP2 26.3.1", "known_error": "In our only tests with gaps over 1 eV in r²SCAN, on three oxides and TiCoSb, whose gaps reach 2.2 eV, it fell short of all 14 measured coefficients, typically by a third. Our checks add no k-points between the lines that a note describes, so a value can occasionally be off by several times what they show, above all where many bands cross near an edge, as in a supercell."}, "notes": ["Each mass is that of one parabolic band with as many electrons and the same conductivity or Seebeck coefficient.", "The values without an axis are for grains of all orientations side by side.", "While one sign of carrier conducts, the coefficient depends on how the relaxation time changes with energy, and not on its length. The second set of values has scattering in proportion to the density of states, which in doped crystals missed measurements by more, nearly always falling short, and sometimes had the wrong sign.", "The highest power factor is sought among the dopings of 10¹⁷ to 10²¹ per cm³ that give the coefficient the carriers' own sign, and leave the Fermi level within 0.5 eV of the gap.", "Doping only moves the Fermi level in the static crystal's bands, which is crude at 10²¹ per cm³. Phonon drag and polarons are left out, and whether the crystal can be so doped or so heated isn't calculated.", "The remaining notes are on the crystal's structure and ground state.", "The gap in r²SCAN is typically 20 to 30% too narrow, by our tests."], "values": {"net_doping_per_cm3": [1e+18, 1e+19, 1e+20, 1e+21], "seebeck_coefficient_microvolt_per_K": {"300 K": [-520, -324, -144, -38], "600 K": [-611, -413, -222, -72], "900 K": [-663, -465, -270, -101]}, "seebeck_coefficient_with_scattering_by_density_of_states_microvolt_per_K": {"300 K": [-476, -281, -109, -21], "600 K": [-564, -367, -179, -43], "900 K": [-615, -418, -225, -67]}, "seebeck_coefficient_by_axis_microvolt_per_K": {"a": {"300 K": [-521, -325, -144, -39], "600 K": [-612, -415, -224, -76], "900 K": [-667, -469, -274, -108]}, "c": {"300 K": [-519, -323, -142, -32], "600 K": [-606, -408, -216, -58], "900 K": [-652, -454, -258, -78]}}, "conductivity_over_relaxation_time_1e18_per_ohm_m_s": {"300 K": [0.053, 0.53, 5.2, 49], "600 K": [0.052, 0.52, 5.1, 48], "900 K": [0.051, 0.51, 5.0, 47]}, "conductivity_over_relaxation_time_by_axis_1e18_per_ohm_m_s": {"a": {"300 K": [0.057, 0.57, 5.7, 55], "600 K": [0.057, 0.57, 5.6, 55], "900 K": [0.056, 0.56, 5.6, 54]}, "c": {"300 K": [0.044, 0.44, 4.3, 37], "600 K": [0.042, 0.42, 4.2, 35], "900 K": [0.04, 0.4, 3.9, 33]}}, "fermi_level_above_the_conduction_band_bottom_eV": {"300 K": [-0.09, -0.03, 0.05, 0.28], "600 K": [-0.24, -0.12, 0.02, 0.27], "900 K": [-0.41, -0.23, -0.03, 0.26]}, "conductivity_mass_in_electron_masses": {"300 K": [0.53, 0.53, 0.54, 0.57], "600 K": [0.54, 0.54, 0.55, 0.58], "900 K": [0.56, 0.56, 0.56, 0.6]}, "seebeck_mass_in_electron_masses": {"300 K": [1.2, 1.2, 1.2, 1.3], "600 K": [1.2, 1.2, 1.2, 1.2], "900 K": [1.2, 1.2, 1.2, 1.2]}, "highest_power_factor_over_relaxation_time_1e10_W_per_m_K2_s": {"300 K": 11, "600 K": 30, "900 K": 52}, "doping_at_that_power_factor_per_cm3": {"300 K": 1e+20, "600 K": 3e+20, "900 K": 5e+20}, "seebeck_coefficient_at_that_power_factor_microvolt_per_K": {"300 K": -131, "600 K": -135, "900 K": -143}, "gap_of_these_bands_eV": 3.64}, "structure": {"cell": {"a": 3.728, "c": 9.281}, "sites": [["Ba", "2d", "1/3", "2/3", 0.3205], ["Ca", "1a", 0, 0, 0], ["O", "1b", 0, 0, 0.5], ["O", "2d", "1/3", "2/3", 0.8585]], "relaxed_in": "r²SCAN", "starting_structure": "a calculated one from the Open Quantum Materials Database"}, "ground_state": {"method": "r²SCAN", "program": "dft", "energy_above_hull_meV_per_atom": 89, "magnetic_order": "none"}, "notes_on_the_results": {"notes": ["The bands are r²SCAN's, corrected by a fit to HSE06's own levels at 58 k-points. Near the edges the fit misses a point that is left out of it by about 2 meV, on average.", "The bands have a gap of 3.64 eV, against a gap of 2.69 eV in r²SCAN with spin–orbit coupling.", "Within 0.3 eV of their bottom, the conduction bands have minima at M (3 valleys). Valleys with a barrier of under 15 meV between them count as one. Where two bands cross, the interpolation can make the crossing look like a valley.", "The sums count the calculated bands' states within 1.2 eV of the band edges, with BoltzTraP2's limit on the Fermi function's argument (fd._FD_XMAX) set to 60. For the second set, our script finds the mean squared velocity at each energy in bins of 0.005 meV, on up to eight randomly shifted k-meshes.", "BoltzTraP2 interpolated the bands from 479 k-points that symmetry leaves distinct, and misses further points near the edges by about 1 meV. The crystal's lattice planes lie up to 9.3 Å apart, so each k-point near a band edge was put on a line of 16 across the zone, at right angles to those planes. As a check, the sums were repeated with lines of half as many, and with a Fourier series that is smoother from one line to the next, each time with other random shifts. That changes the given tables of Seebeck coefficients and conductivities by 1% or less, with a coefficient's size taken as at least 86 μV/K and at most 500."]}, "run_times": {"this_property": ["r²SCAN+SOC single point with band energies, 2 runs (6 atoms, 72 k-points): 8 s (bands at 50 k-points) and 12 s (bands at 124 k-points) on 16 vCPUs (AMD EPYC).", "r²SCAN+SOC single point with band energies, 2 runs (6 atoms, 72 k-points): 9 s (bands at 10 k-points) and 12 s (bands at 34 k-points) on 4 vCPUs (AMD EPYC).", "Gaussian-process model of a hybrid's correction to the bands, 3 runs: 1 to 2 s each on 4 vCPUs (AMD EPYC), summing to 5 s.", "HSE06+SOC single point with band energies, 2 runs (6 atoms, 50 k-points, light settings): 35 s (bands at 20 k-points) and 43 s (bands at 28 k-points) on 16 vCPUs (AMD EPYC).", "r²SCAN+SOC single point with band energies, 2 runs (6 atoms, 72 k-points): 11 s (bands at 157 k-points) and 11 s (bands at 156 k-points) on 16 vCPUs (Intel Xeon).", "BoltzTraP2, band interpolation and Boltzmann transport, 3 runs (6 atoms, 9 bands): from 22 s (479 irreducible k-points) to 27 s (295 irreducible k-points) on 4 vCPUs (AMD EPYC), summing to 74 s.", "BoltzTraP2, band interpolation and search for valleys (6 atoms, 9 bands, 172 irreducible k-points): 5 s on 4 vCPUs (AMD EPYC).", "Together these used 39 vCPU-minutes."]}}